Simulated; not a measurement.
{"material": "amorphous SiO₂/largely crystalline HfO₂ with an oxide layer of 50% Dy and 50% W", "family": "dipole layers between amorphous silica and largely crystalline hafnia", "design": {"dopant": "Dy", "codopant": "W", "share": 50}, "added_cations_1e14_per_cm2": {"Dy": 3.63, "W": 3.63}, "method": "Learned potentials made this structure. NEP89 quenched the two films, and PET-MAD relaxed them, and then, with every mass set to 25 u, melted the middle of the stack at 5000 K, held it at 3200 K for 4.5 ps, cooled it to 1400 K in 9 ps and then to 100 K, and relaxed it. r²SCAN in our DFT code at 500 eV (PAW, Γ point, dipole correction) then relaxed it for up to 12 steps, towards 0.12 eV/Å. Atoms tagged 0 stayed where the potentials put them, and those tagged 2 moved as one body. The undoped stacks' and crystalline oxides' values were calculated beforehand in our DFT code, with the same PAW files. A threshold shift is the vacuum step of a blank, which is the same stack with a layer of HfO₂, less this stack's. The learned potential is poor for open 4f shells, so it melted Y in place of Dy, and only the DFT relaxation tells the two apart. There Dy is trivalent, with its 4f electrons held in the core, so their levels are left out of the gap.", "check_against_measurements": "This method missed its check: for six elements, differences between mean shifts were 0.32 V off, where 0.25 was allowed and predicting no change gives 0.44. That supports a large change's direction, and not its size. The other quantities are unchecked. Measured with Dy alone, in other stacks: about −0.25 V from a 1 nm cap, of which an unknown share reached the interface (Van Elshocht et al., Journal of Vacuum Science and Technology B 27, 209, 2009). No measured shift was compared for W.", "limits": "There is no silicon channel, gate metal or fixed charge, and the layer was put at the interface by hand. The potentials have no explicit long-range electrostatics. PET-MAD's energies favour large dipoles more than r²SCAN's do, so it probably exaggerates differences between layers. The slab's free faces can set its gap. The melt's height is fixed by an assumed volume for each oxide, which the added thickness mostly repeats.", "note": "This is one small glass. Its step scatters from glass to glass by 0.6 to 1.2 V, depending on the layer, so only the mean of many is a prediction. A state's shares are as our DFT code divides it among the atoms, and another division would give other shares.", "caution": "Some of these results are doubtful; see the notes after them.", "zero_of_the_shifts": "The blank only adds HfO₂ to HfO₂, which should shift nothing, yet its vacuum step lies 0.26 ± 0.05 V from that of the stack with no layer, for an unknown cause. So the zero of these shifts is unsure by about that much, and those from the blank were mostly more negative than the measured ones.", "threshold_shift_of_all_cells_V": {"mean": -0.297, "standard_error": 0.073, "cells": 128, "mean_from_the_stack_with_no_layer": -0.032}, "r2SCAN": {"vacuum_step_hafnia_less_silica_eV": 0.647, "slab_gap_eV": 2.736, "highest_filled_state_shares": {"Si": 0.0, "O": 0.95, "Hf": 0.05, "W": 0.0, "Dy": 0.0}, "lowest_empty_state_shares": {"Si": 0.03, "O": 0.39, "Hf": 0.0, "W": 0.56, "Dy": 0.02}, "threshold_shift_V": -2.04, "largest_force_left_eV_per_angstrom": 0.679, "dopants": {"Dy": {"effective_coordination_number": 5.33, "oxygen_bond_angstrom": 2.263, "share_of_its_oxygens_on_Si": 0.15, "share_of_its_oxygens_on_Hf": 0.5}, "W": {"effective_coordination_number": 4.08, "oxygen_bond_angstrom": 1.802, "share_of_its_oxygens_on_Si": 0.22, "share_of_its_oxygens_on_Hf": 0.28}}, "Si_O_Si_bridges": 44, "oxygens_on_one_Si": 8, "O_O_bonds": 0}, "structure_from_the_learned_potentials": {"cell_angstrom": [10.5, 10.5, 30.0], "elements": "Si O O O O O O O O O Si Si O Si O O O O O Si O O Si Si Si O O Si O O O O O Si Si Si Si O O O Si O Si O O Si O Si O O O O O O O Si Si O O Si O Si Si O O Si O O O O O Si Hf Hf O Hf Hf O O O Hf O Hf O O O O O O O O O O O Hf Hf O O O O O O O O O O O Hf O O O Hf O Hf Hf O Hf O O Hf O Hf Hf O O Hf O O Hf O O Hf Hf O Hf O O O Hf O Hf O O Hf O O O W O Dy O O Dy O O Dy O O W O O Dy O O O O O W W O", "tags": "01001000000011111010000110011010001111010101011010101011001001100001111011121212221222222221112211222112122112121211121212221112211121211112122111111111111111111111111111", "positions_angstrom": [[1.001, 0.464, 6.256], [0.866, 9.324, 9.965], [0.733, 9.462, 5.63], [10.414, 1.648, 5.915], [2.802, 8.806, 11.833], [9.079, 9.995, 8.594], [3.467, 5.588, 7.469], [7.79, 6.24, 5.268], [2.524, 7.428, 5.643], [0.857, 7.606, 7.581], [3.625, 1.691, 6.72], [9.263, 5.832, 5.851], [7.3, 1.305, 12.669], [4.302, 9.456, 11.639], [9.855, 2.401, 12.191], [7.724, 3.899, 12.251], [7.219, 6.473, 11.688], [1.061, 4.887, 7.818], [0.96, 0.173, 12.189], [0.24, 6.236, 8.211], [2.949, 3.075, 7.207], [9.174, 3.035, 7.948], [0.988, 7.881, 5.979], [8.132, 5.174, 11.364], [3.436, 3.025, 10.758], [4.939, 6.402, 5.32], [7.831, 2.153, 5.89], [0.607, 1.589, 11.466], [0.237, 6.442, 9.805], [4.55, 7.909, 7.401], [4.49, 1.928, 10.126], [6.599, 3.22, 7.948], [0.977, 0.293, 7.862], [2.572, 4.368, 8.081], [8.149, 2.363, 11.843], [0.064, 10.436, 9.099], [0.387, 6.47, 11.396], [7.409, 8.927, 10.448], [10.41, 6.859, 5.259], [5.22, 8.082, 11.939], [3.802, 6.824, 6.436], [7.913, 2.319, 10.207], [9.294, 2.764, 6.324], [8.07, 4.807, 9.769], [5.089, 1.95, 6.052], [6.486, 7.7, 10.953], [2.902, 4.084, 9.616], [7.906, 3.385, 8.925], [2.012, 2.408, 11.374], [3.947, 0.714, 7.954], [4.826, 0.173, 12.509], [9.305, 6.053, 7.475], [10.496, 1.265, 10.013], [6.349, 5.993, 7.43], [1.652, 5.706, 12.041], [3.532, 9.694, 15.932], [7.565, 9.588, 8.924], [6.233, 4.165, 5.494], [3.104, 8.179, 16.336], [6.339, 5.727, 5.824], [6.504, 0.295, 8.698], [4.931, 0.623, 9.218], [1.233, 9.228, 11.538], [2.498, 0.951, 5.809], [7.126, 8.416, 7.905], [6.422, 2.822, 6.361], [9.533, 4.225, 5.599], [9.632, 5.567, 11.949], [5.665, 7.056, 9.706], [4.17, 3.975, 11.805], [4.506, 9.8, 10.073], [5.906, 7.376, 8.136], [1.872, 2.715, 20.563], [8.815, 2.778, 20.574], [8.652, 9.378, 19.104], [8.828, 7.054, 24.313], [5.268, 8.047, 20.603], [1.824, 8.308, 22.728], [3.549, 9.449, 21.047], [1.828, 0.334, 22.923], [3.577, 9.72, 23.212], [5.327, 8.308, 22.73], [7.048, 5.574, 19.394], [0.08, 5.904, 24.736], [3.577, 3.098, 24.683], [8.827, 5.582, 22.926], [0.077, 8.344, 24.685], [5.326, 3.058, 22.727], [7.073, 3.096, 24.682], [7.076, 8.347, 24.688], [3.578, 0.657, 24.737], [1.933, 9.393, 18.998], [3.728, 4.214, 21.015], [4.771, 9.744, 14.868], [3.577, 4.469, 23.212], [0.077, 9.719, 23.214], [9.859, 10.236, 14.273], [3.488, 6.901, 20.743], [0.078, 3.096, 24.681], [7.076, 0.657, 24.741], [1.828, 3.059, 22.727], [1.955, 1.471, 18.987], [10.439, 4.238, 21.079], [3.578, 5.907, 24.739], [0.161, 6.952, 20.824], [8.826, 8.309, 22.73], [5.329, 0.333, 22.922], [1.658, 6.897, 16.792], [9.291, 4.821, 15.076], [5.326, 5.583, 22.923], [1.802, 6.728, 18.824], [7.077, 9.719, 23.216], [8.555, 1.473, 19.018], [1.829, 7.054, 24.31], [5.368, 2.794, 20.586], [3.18, 5.318, 17.059], [7.09, 0.151, 19.58], [8.826, 0.332, 22.927], [5.383, 9.449, 19.19], [5.328, 1.804, 24.31], [7.088, 9.426, 21.166], [8.827, 1.805, 24.312], [5.327, 7.054, 24.312], [7.076, 5.908, 24.736], [3.706, 1.652, 20.726], [3.556, 0.183, 19.191], [7.102, 4.235, 20.965], [0.078, 0.657, 24.737], [1.828, 1.806, 24.31], [7.277, 5.257, 17.146], [0.083, 9.436, 21.049], [1.825, 8.171, 20.578], [7.076, 4.47, 23.212], [0.059, 1.762, 20.754], [0.078, 4.47, 23.211], [7.232, 9.345, 13.896], [5.384, 4.056, 18.907], [7.038, 6.968, 20.863], [8.851, 8.074, 20.609], [1.83, 5.584, 22.92], [0.096, 5.462, 19.476], [3.573, 8.348, 24.682], [8.826, 3.058, 22.728], [3.599, 5.416, 19.349], [2.168, 10.214, 15.061], [4.63, 3.416, 15.843], [1.832, 4.246, 19.274], [3.355, 4.557, 15.385], [8.923, 4.126, 18.905], [0.033, 0.264, 19.136], [8.42, 2.847, 16.636], [0.039, 5.378, 17.305], [0.483, 4.548, 13.825], [0.233, 8.251, 16.214], [10.476, 0.579, 16.854], [6.19, 2.624, 17.148], [4.22, 5.616, 14.206], [5.574, 1.465, 18.856], [8.883, 4.532, 16.835], [7.043, 1.656, 21.012], [1.665, 5.847, 15.037], [3.826, 5.988, 12.184], [3.798, 0.18, 17.145], [6.512, 1.204, 15.375], [2.188, 3.401, 14.614], [8.821, 6.596, 19.15], [5.31, 6.594, 19.056], [6.183, 0.174, 13.966], [0.408, 9.955, 15.589], [0.346, 7.962, 12.034]]}, "structure_after_r2SCAN": {"cell_angstrom": [10.5, 10.5, 30.0], "elements": "Si O O O O O O O O O Si Si O Si O O O O O Si O O Si Si Si O O Si O O O O O Si Si Si Si O O O Si O Si O O Si O Si O O O O O O O Si Si O O Si O Si Si O O Si O O O O O Si Hf Hf O Hf Hf O O O Hf O Hf O O O O O O O O O O O Hf Hf O O O O O O O O O O O Hf O O O Hf O Hf Hf O Hf O O Hf O Hf Hf O O Hf O O Hf O O Hf Hf O Hf O O O Hf O Hf O O Hf O O O W O Dy O O Dy O O Dy O O W O O Dy O O O O O W W O", "tags": "01001000000011111010000110011010001111010101011010101011001001100001111011121212221222222221112211222112122112121211121212221112211121211112122111111111111111111111111111", "positions_angstrom": [[1.001, 0.464, 6.256], [0.861, 9.315, 9.963], [0.733, 9.462, 5.63], [10.414, 1.648, 5.915], [2.828, 8.903, 11.852], [9.079, 9.995, 8.594], [3.467, 5.588, 7.469], [7.79, 6.24, 5.268], [2.524, 7.428, 5.643], [0.857, 7.606, 7.581], [3.625, 1.691, 6.72], [9.263, 5.832, 5.851], [7.44, 1.247, 12.621], [4.355, 9.448, 11.661], [9.884, 2.39, 12.158], [7.718, 3.874, 12.22], [7.276, 6.465, 11.677], [1.061, 4.887, 7.818], [0.945, 0.173, 12.146], [0.24, 6.236, 8.211], [2.949, 3.075, 7.207], [9.174, 3.035, 7.948], [0.988, 7.881, 5.979], [8.172, 5.159, 11.361], [3.42, 3.091, 10.802], [4.939, 6.402, 5.32], [7.831, 2.153, 5.89], [0.61, 1.576, 11.43], [0.271, 6.442, 9.792], [4.55, 7.909, 7.401], [4.443, 1.946, 10.164], [6.599, 3.22, 7.948], [0.977, 0.293, 7.862], [2.572, 4.368, 8.081], [8.198, 2.372, 11.809], [0.068, 10.422, 9.098], [0.45, 6.385, 11.394], [7.389, 8.917, 10.434], [10.41, 6.859, 5.259], [5.201, 8.024, 11.932], [3.802, 6.824, 6.436], [7.941, 2.299, 10.178], [9.294, 2.764, 6.324], [8.064, 4.796, 9.755], [5.089, 1.95, 6.052], [6.489, 7.663, 10.961], [2.847, 4.026, 9.602], [7.906, 3.385, 8.925], [1.97, 2.493, 11.49], [3.947, 0.714, 7.954], [5.022, 0.114, 12.514], [9.305, 6.053, 7.475], [10.551, 1.289, 9.959], [6.349, 5.993, 7.43], [1.74, 5.624, 11.975], [4.023, 9.143, 15.677], [7.565, 9.588, 8.924], [6.233, 4.165, 5.494], [3.726, 7.571, 15.966], [6.339, 5.727, 5.824], [6.504, 0.295, 8.698], [4.922, 0.64, 9.241], [1.249, 9.203, 11.538], [2.498, 0.951, 5.809], [7.126, 8.416, 7.905], [6.422, 2.822, 6.361], [9.533, 4.225, 5.599], [9.686, 5.484, 11.875], [5.701, 7.046, 9.688], [4.054, 4.065, 11.874], [4.512, 9.817, 10.087], [5.906, 7.376, 8.136], [2.38, 2.162, 20.291], [9.319, 2.239, 20.257], [9.204, 8.887, 18.84], [9.387, 6.471, 24.018], [5.838, 7.474, 20.32], [2.383, 7.726, 22.433], [4.107, 8.873, 20.742], [2.386, -0.249, 22.628], [4.136, 9.138, 22.917], [5.885, 7.726, 22.435], [7.622, 5.013, 19.086], [0.639, 5.322, 24.441], [4.136, 2.515, 24.388], [9.386, 4.999, 22.632], [0.636, 7.761, 24.39], [5.884, 2.475, 22.432], [7.632, 2.514, 24.388], [7.635, 7.764, 24.393], [4.137, 0.075, 24.442], [2.454, 8.837, 18.723], [4.3, 3.639, 20.733], [5.264, 9.274, 14.637], [4.136, 3.886, 22.917], [0.636, 9.136, 22.92], [10.275, 9.47, 14.126], [4.062, 6.323, 20.47], [0.636, 2.513, 24.386], [7.635, 0.074, 24.446], [2.386, 2.476, 22.432], [2.483, 0.919, 18.731], [11.004, 3.658, 20.761], [4.136, 5.324, 24.444], [0.724, 6.371, 20.501], [9.385, 7.726, 22.435], [5.888, -0.25, 22.628], [2.317, 6.271, 16.504], [9.955, 4.519, 14.767], [5.885, 5.0, 22.628], [2.424, 6.182, 18.512], [7.635, 9.136, 22.922], [8.82, 1.075, 18.54], [2.387, 6.471, 24.015], [5.899, 2.205, 20.329], [3.781, 4.689, 16.831], [7.583, -0.426, 19.3], [9.385, -0.25, 22.632], [5.921, 8.875, 18.895], [5.886, 1.221, 24.015], [7.625, 8.824, 20.864], [9.386, 1.222, 24.017], [5.885, 6.471, 24.018], [7.634, 5.325, 24.442], [4.219, 1.092, 20.488], [4.091, -0.358, 18.956], [7.698, 3.667, 20.653], [0.636, 0.074, 24.442], [2.387, 1.223, 24.015], [7.856, 4.463, 16.83], [0.639, 8.851, 20.747], [2.387, 7.596, 20.297], [7.634, 3.887, 22.917], [0.522, 1.189, 20.404], [0.637, 3.887, 22.916], [7.595, 9.079, 13.337], [6.004, 3.493, 18.668], [7.618, 6.38, 20.546], [9.414, 7.512, 20.307], [2.388, 5.001, 22.625], [0.685, 4.89, 19.17], [4.132, 7.765, 24.387], [9.385, 2.476, 22.433], [4.197, 4.841, 19.103], [2.635, 9.594, 14.798], [5.289, 2.582, 15.829], [2.417, 3.696, 19.006], [4.13, 3.765, 15.293], [9.567, 3.588, 18.557], [0.603, -0.333, 18.879], [9.381, 2.33, 16.168], [0.763, 4.795, 16.971], [1.14, 4.058, 13.54], [0.835, 7.595, 16.042], [10.966, -0.062, 16.635], [7.124, 2.039, 17.098], [5.078, 4.82, 14.213], [6.042, 0.888, 18.61], [9.576, 4.021, 16.481], [7.603, 1.06, 20.74], [2.528, 5.449, 14.537], [3.851, 5.965, 12.829], [4.223, -0.414, 16.912], [7.159, 0.597, 15.312], [2.741, 2.876, 14.554], [9.394, 6.058, 18.787], [5.884, 6.039, 18.753], [6.573, -0.129, 13.793], [0.899, 9.295, 15.398], [0.444, 7.886, 12.009]]}, "notes_on_the_results": {"known_limit": "Where our DFT code holds a lanthanide's 4f shell in the core, it uses pslibrary's PAW files with an added f projector. That projector was set by agreement with VASP, so a repeat in VASP isn't wholly independent. "}, "run_times": ["melt and quench of 2 cells with the learned potential PET-MAD, 64 runs (170 atoms): 2,054 to 5,430 s each on 4 vCPUs (AMD EPYC, Intel Xeon).", "r²SCAN relaxation in our DFT code, 128 runs (170 atoms): 115 to 960 s each on 16 vCPUs (AMD EPYC, Intel Xeon).", "HSE06 single point in our DFT code, 4 runs (170 atoms): 704 to 1,156 s each on 16 vCPUs (AMD EPYC, Intel Xeon)."]}